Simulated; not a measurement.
{"material": "Cmcm CrB(111) on Immm Ti₃B₄(001)", "family": "joints between two conductors", "design": {"substrate": "Ti3B4", "film": "CrB", "fit": 1}, "method": "One abrupt interface between two stoichiometric slabs in vacuum, at 0 K, with the film strained to the substrate. Indices are on the axes of each space group's standard setting. Each crystal was relaxed beforehand in r²SCAN+rVV10 in VASP. The learned potential PET-MAD ranked its faces and endings, and with D3 chose the arrangement, and but for magnetic metals and some other magnets set the film's thinning and inner displacements and each slab's far face, which DFT holds as they are. r²SCAN+rVV10 in our DFT code (PAW, 480 eV, dipole correction) relaxed up to 6 Å on each side of the interface, and the same atoms of each slab alone, for up to three pairs of endings. The values are those of the pair with the highest work of separation less the cost of its two cuts, which is the potential's less what the bare slabs gain in DFT.", "check_against_measurements": {"summary": "The works were compared with published values for 30 pairs. The 6 pairs of solid elements, whose values rest on estimated surface energies, were 0.27 J/m² off (root mean square), but the 24 of a metal on a carbide, nitride or boride, mostly measured as liquid drops and then raised by 28% (the median by which the solid metals' calculated surface energies exceed their liquids' measured surface tensions), were 1.3 J/m² too high on average, and their differences hardly beat predicting none (1.15 against 1.26 J/m²). The work functions of 41 faces, nearly all of elements, were 0.31 eV off, and 0.11 eV too low on average. Works between other compounds, and the distance, are unchecked. About a fifth of the library was added after this comparison: most of its magnets, ordered alloys and semimetals, every crystal of over 24 atoms, and those with Pr, Nd or a noble gas.", "properties": {"work of separation": {"bar": "missed, with an error in a change of 1.18 J/m², against a bar of 0.45 and 1.44 for predicting no change", "least_change_taken_as_resolved": "1.45 J/m²"}, "contact potential": {"bar": "missed, with an error in a change of 0.41 eV, against a bar of 0.30 and 0.82 for predicting no change", "least_change_taken_as_resolved": "0.45 eV"}}}, "warnings": ["Nothing tests how far the two crystals would react in time, or whether this interface could be grown. Other faces, endings or oxygen contents can give very different values."], "substrate": {"formula": "Ti3B4", "space_group": "Immm", "lattice_lengths_A": [3.033, 3.254, 13.715], "face": "(001)", "cells_in_the_ending": 1, "outer_planes_before_relaxing": "Ti, B at 0.7 Å, B at 1.7 Å, Ti at 2.5 Å", "on_the_relaxed_bare_face": "each element's outermost atom lies at a depth of 0.0 Å for Ti and 0.7 Å for B", "bare_work_function_eV": 3.82}, "film": {"formula": "CrB", "space_group": "Cmcm", "lattice_lengths_A": [2.905, 7.79, 2.899], "face": "(111)", "cells_in_the_ending": 1, "outer_planes_before_relaxing": "CrB, CrB at 0.7 Å, CrB at 2.1 Å, CrB at 2.6 Å", "on_the_relaxed_bare_face": "each element's outermost atom lies at a depth of 0.0 Å for B and 0.4 Å for Cr", "note": "The lattice lengths are the unstrained crystal's, and the bare levels the strained film's.", "bare_work_function_eV": 5.14}, "fit": "5 cells of CrB(111) on 8 of Ti₃B₄(001), with [3-1-2] along [010], in 79.0 Å² and 232 atoms; the film is strained by −0.1% and −4.3% in the plane and +1.1% along its normal", "values": {"work_of_separation_J_per_m2": 4.08, "shortest_distance_across_A": 2.08, "contact_potential_eV": 1.32}, "standard_errors": {}, "definitions": {"work_of_separation_J_per_m2": "The energy to part the interface into two relaxed slabs, with the film still strained.", "shortest_distance_across_A": "The shortest distance between an atom of the substrate and one of the film.", "contact_potential_eV": "The film's work function less the substrate's, on the bare faces that join."}, "search": ["the learned potential PET-MAD, with D3's dispersion, relaxed 32 placings, and has a work of separation of 4.83 J/m² for this one", "Ti₃B₄ ends, before relaxing and in one cell of its face, in Ti, B at 0.7 Å, B at 1.7 Å, Ti at 2.5 Å", "CrB ends, before relaxing and in one cell of its face, in CrB, CrB at 0.7 Å, CrB at 2.1 Å, CrB at 2.6 Å"], "other_endings": [], "bonding": "shortest distance across 2.08 Å (B–Ti, the film's atom first); contacts within 1.17 times their covalent radii and 0.7 Å of both atoms' shortest: B–Ti 15.2 per nm² at 2.08–2.67 Å, Cr–B 1.3 per nm² at 2.54 Å, Cr–Ti 16.5 per nm² at 2.58–2.93 Å", "structure": {"cell_A": [[0.0, 6.508, 0.0], [-12.133, -3.254, 0.0], [0.0, 0.0, 38.4]], "symbols": "Ti B B Ti B B Ti Ti B B Ti B B Ti Ti B B Ti B B Ti Ti B B Ti B B Ti Ti B B Ti B B Ti Ti B B Ti B B Ti Ti B B Ti B B Ti Ti B B Ti B B Ti Ti B B Ti B B Ti Ti B B Ti B B Ti Ti B B Ti B B Ti Ti B B Ti B B Ti Ti B B Ti B B Ti Ti B B Ti B B Ti Ti B B Ti B B Ti Ti B B Ti B B Ti B Cr Cr B B Cr Cr B B Cr Cr B B Cr Cr B B Cr Cr B B Cr Cr B B Cr Cr B B Cr Cr B B Cr Cr B B Cr Cr B B Cr Cr B B Cr Cr B B Cr Cr B B Cr Cr B B Cr Cr B B Cr Cr B B Cr Cr B B Cr Cr B B Cr Cr B B Cr Cr B B Cr Cr B B Cr Cr B B Cr Cr B B Cr Cr B B Cr Cr B B Cr Cr B B Cr Cr B B Cr Cr B B Cr Cr B B Cr Cr B", "substrate_atoms": 112, "positions_from_the_learned_potential_A": [[-9.1, 1.63, 7.04], [-7.59, 3.25, 7.69], [-6.07, 0.0, 8.63], [-7.58, 1.63, 9.5], [-6.07, 0.0, 10.39], [-7.58, 0.0, 11.31], [-6.07, 1.63, 12.02], [-7.58, 3.25, 13.8], [-9.1, 1.63, 14.51], [-7.59, 1.63, 15.45], [-9.1, 0.0, 16.32], [-7.59, 1.65, 17.23], [-6.08, 1.64, 18.07], [-7.61, 0.01, 18.82], [-9.1, -1.62, 7.04], [-7.59, 0.0, 7.69], [-6.07, 3.25, 8.63], [-7.58, -1.63, 9.5], [-6.07, 3.25, 10.39], [-7.58, 3.26, 11.31], [-6.07, -1.63, 12.02], [-7.58, -0.0, 13.8], [-9.1, -1.62, 14.52], [-7.58, -1.63, 15.44], [-9.1, 3.25, 16.31], [-7.59, -1.64, 17.21], [-6.1, 4.87, 18.14], [-7.72, 3.28, 18.95], [-6.07, 1.63, 7.04], [-4.55, 3.25, 7.69], [-3.04, 0.0, 8.63], [-4.55, 1.63, 9.5], [-3.03, 0.0, 10.39], [-4.55, 0.0, 11.31], [-3.03, 1.63, 12.02], [-4.55, 3.25, 13.8], [-6.07, 1.63, 14.54], [-4.55, 1.62, 15.45], [-6.07, -0.0, 16.35], [-4.55, 1.61, 17.24], [-3.02, 1.61, 18.02], [-4.54, -0.01, 18.97], [-6.07, -1.62, 7.04], [-4.55, 0.0, 7.69], [-3.04, 3.25, 8.63], [-4.55, 4.88, 9.5], [-3.03, 3.25, 10.39], [-4.55, 3.26, 11.31], [-3.03, 4.88, 12.02], [-4.55, -0.0, 13.8], [-6.06, 4.88, 14.54], [-4.55, 4.88, 15.47], [-6.07, 3.25, 16.36], [-4.55, 4.89, 17.29], [-2.98, 4.88, 18.09], [-4.48, 3.25, 18.93], [-3.04, 1.63, 7.04], [-1.52, 3.25, 7.69], [-0.0, 0.0, 8.63], [-1.52, 1.63, 9.5], [-0.0, 0.0, 10.39], [-1.52, 0.0, 11.31], [-0.0, 1.63, 12.02], [-1.52, 3.25, 13.8], [-3.04, 1.62, 14.53], [-1.51, 1.62, 15.43], [-3.03, -0.0, 16.35], [-1.5, 1.6, 17.2], [-12.1, -1.63, 18.08], [-1.43, 0.02, 18.93], [-3.04, 4.88, 7.04], [-1.52, 0.0, 7.69], [-0.0, 3.25, 8.63], [-1.52, 4.88, 9.5], [-0.0, 3.25, 10.39], [-1.52, 3.26, 11.31], [-0.0, 4.88, 12.02], [-1.52, -0.0, 13.8], [-3.04, 4.88, 14.53], [-1.52, 4.88, 15.43], [-3.03, 3.25, 16.34], [-1.51, 4.89, 17.19], [-12.12, 1.63, 17.99], [-1.47, 3.23, 18.79], [-0.0, 1.63, 7.04], [-10.62, 0.0, 7.69], [-9.1, 3.25, 8.63], [-10.62, -1.63, 9.5], [-9.1, 3.25, 10.39], [-10.62, 3.26, 11.31], [-9.1, -1.63, 12.02], [-10.62, -0.0, 13.8], [-12.13, -1.63, 14.51], [-10.62, -1.62, 15.42], [-12.12, 3.25, 16.31], [-10.61, -1.6, 17.18], [-9.12, -1.6, 18.03], [-10.63, 3.25, 18.74], [-0.0, 4.88, 7.04], [-10.62, 3.25, 7.69], [-9.1, 0.0, 8.63], [-10.62, 1.63, 9.5], [-9.1, 0.0, 10.39], [-10.62, 0.0, 11.31], [-9.1, 1.63, 12.02], [-10.62, 3.25, 13.8], [-12.13, 1.63, 14.51], [-10.61, 1.62, 15.42], [-12.13, -0.0, 16.3], [-10.62, 1.6, 17.18], [-9.13, 1.62, 18.13], [-10.69, 0.03, 18.93], [-10.11, 3.43, 31.36], [-8.51, 2.15, 31.05], [-10.99, 1.48, 30.73], [-9.29, 0.23, 30.85], [-9.35, 1.41, 29.36], [-10.12, 3.42, 29.18], [-10.15, -0.5, 28.82], [-10.91, 1.49, 28.63], [-10.95, 2.73, 27.37], [-9.28, 1.46, 27.22], [-11.75, 0.8, 26.8], [-10.09, -0.47, 26.64], [-10.13, 0.79, 25.38], [-10.89, 2.77, 25.23], [-8.51, 2.12, 24.79], [-11.69, 0.85, 24.63], [-11.73, 2.1, 23.34], [-10.07, 0.82, 23.19], [-10.1, 3.41, 22.8], [-8.45, 2.14, 22.61], [-10.89, 0.15, 21.25], [-11.69, 2.14, 21.18], [-9.24, 1.49, 20.71], [-10.04, 3.44, 20.76], [-7.68, 0.17, 31.36], [-6.09, -1.1, 31.05], [-8.56, -1.78, 30.73], [-6.87, 3.48, 30.85], [-6.92, -1.85, 29.36], [-7.69, 0.17, 29.18], [-7.72, 2.75, 28.82], [-8.48, -1.77, 28.63], [-8.52, -0.52, 27.37], [-6.86, -1.79, 27.22], [-9.32, -2.45, 26.8], [-7.66, 2.79, 26.64], [-7.7, 4.04, 25.38], [-8.47, -0.48, 25.23], [-6.08, -1.14, 24.83], [-9.26, -2.4, 24.63], [-9.31, -1.17, 23.33], [-7.65, 4.06, 23.22], [-7.68, 0.15, 22.87], [-6.03, -1.11, 22.68], [-8.42, 3.4, 21.27], [-9.22, -1.16, 21.15], [-6.74, -1.78, 20.82], [-7.65, 0.16, 20.88], [-5.25, 3.43, 31.36], [-3.66, 2.15, 31.05], [-6.14, 1.48, 30.73], [-4.44, 0.23, 30.85], [-4.5, 1.41, 29.36], [-5.26, 3.42, 29.18], [-5.29, -0.5, 28.82], [-6.06, 1.49, 28.63], [-6.1, 2.73, 27.37], [-4.43, 1.46, 27.22], [-6.9, 0.8, 26.8], [-5.23, -0.47, 26.64], [-5.28, 0.79, 25.38], [-6.04, 2.77, 25.23], [-3.64, 2.11, 24.83], [-6.84, 0.85, 24.67], [-6.89, 2.08, 23.39], [-5.23, 0.81, 23.26], [-5.26, 3.41, 22.92], [-3.57, 2.18, 22.73], [-6.01, 0.12, 21.22], [-6.78, 2.07, 21.28], [-4.42, 1.46, 21.07], [-5.24, 3.38, 20.9], [-2.83, 0.17, 31.36], [-1.23, 5.4, 31.05], [-3.71, 4.73, 30.73], [-2.01, 3.48, 30.85], [-2.07, 4.66, 29.36], [-2.84, 0.17, 29.18], [-2.87, 2.75, 28.82], [-3.63, 4.74, 28.63], [-3.67, -0.52, 27.37], [-2.0, 4.72, 27.22], [-4.47, 4.06, 26.8], [-2.81, 2.79, 26.64], [-2.85, 4.04, 25.38], [-3.61, -0.48, 25.23], [-1.21, 5.37, 24.79], [-4.41, 4.1, 24.68], [-4.46, -1.17, 23.44], [-2.78, 4.08, 23.26], [-2.82, 0.16, 22.86], [-1.16, 5.42, 22.62], [-3.64, 3.37, 21.33], [-4.38, -1.17, 21.4], [-2.09, 4.72, 20.87], [-2.88, 0.18, 20.71], [-0.4, 3.43, 31.36], [-10.94, -1.1, 31.05], [-1.28, 1.48, 30.73], [-11.72, -3.03, 30.85], [-11.78, -1.85, 29.36], [-0.41, 3.42, 29.18], [-0.44, 6.0, 28.82], [-1.2, 1.49, 28.63], [-1.24, 2.73, 27.37], [-11.71, -1.79, 27.22], [-2.04, 0.8, 26.8], [-0.38, 6.04, 26.64], [-0.42, 0.79, 25.38], [-1.19, 2.77, 25.23], [-10.93, -1.14, 24.77], [-1.97, 0.84, 24.65], [-2.0, 2.1, 23.4], [-0.36, 0.82, 23.21], [-0.4, 3.42, 22.79], [-10.87, -1.1, 22.57], [-1.25, 0.14, 21.27], [-1.98, 2.13, 21.29], [-11.76, -1.78, 20.74], [-0.37, 3.46, 20.67]], "relaxed_positions_A": [[-9.1, 1.63, 7.04], [-7.59, 3.25, 7.69], [-6.07, 0.0, 8.63], [-7.58, 1.63, 9.5], [-6.07, 0.0, 10.39], [-7.58, 0.0, 11.31], [-6.07, 1.63, 12.02], [-7.58, 3.25, 13.8], [-9.1, 1.63, 14.52], [-7.59, 1.63, 15.45], [-9.11, 0.0, 16.33], [-7.6, 1.65, 17.23], [-6.09, 1.64, 18.07], [-7.61, 0.01, 18.82], [-9.1, -1.62, 7.04], [-7.59, 0.0, 7.69], [-6.07, 3.25, 8.63], [-7.58, -1.63, 9.5], [-6.07, 3.25, 10.39], [-7.58, 3.26, 11.31], [-6.07, -1.63, 12.02], [-7.58, 0.0, 13.8], [-9.1, -1.63, 14.52], [-7.58, -1.63, 15.45], [-9.11, 3.26, 16.32], [-7.59, -1.64, 17.21], [-6.11, 4.87, 18.14], [-7.72, 3.28, 18.94], [-6.07, 1.63, 7.04], [-4.55, 3.25, 7.69], [-3.04, 0.0, 8.63], [-4.55, 1.63, 9.5], [-3.03, 0.0, 10.39], [-4.55, 0.0, 11.31], [-3.03, 1.63, 12.02], [-4.55, 3.25, 13.8], [-6.07, 1.63, 14.54], [-4.55, 1.62, 15.45], [-6.07, 0.0, 16.35], [-4.55, 1.61, 17.24], [-3.02, 1.62, 18.05], [-4.58, -0.01, 18.96], [-6.07, -1.62, 7.04], [-4.55, 0.0, 7.69], [-3.04, 3.25, 8.63], [-4.55, 4.88, 9.5], [-3.03, 3.25, 10.39], [-4.55, 3.26, 11.31], [-3.03, 4.88, 12.02], [-4.55, 0.0, 13.8], [-6.06, 4.88, 14.54], [-4.55, 4.88, 15.48], [-6.07, 3.26, 16.37], [-4.55, 4.89, 17.29], [-2.99, 4.87, 18.13], [-4.49, 3.25, 18.91], [-3.04, 1.63, 7.04], [-1.52, 3.25, 7.69], [-0.0, 0.0, 8.63], [-1.52, 1.63, 9.5], [-0.0, 0.0, 10.39], [-1.52, 0.0, 11.31], [0.0, 1.63, 12.02], [-1.52, 3.25, 13.8], [-3.04, 1.63, 14.53], [-1.51, 1.62, 15.44], [-3.03, -0.0, 16.36], [-1.51, 1.6, 17.21], [-12.1, -1.63, 18.12], [-1.42, 0.02, 18.92], [-3.04, 4.88, 7.04], [-1.52, 0.0, 7.69], [-0.0, 3.25, 8.63], [-1.52, 4.88, 9.5], [-0.0, 3.25, 10.39], [-1.52, 3.26, 11.31], [0.0, 4.88, 12.02], [-1.52, 0.0, 13.8], [-3.04, 4.88, 14.54], [-1.52, 4.89, 15.44], [-3.03, 3.25, 16.34], [-1.51, 4.89, 17.21], [-12.12, 1.63, 18.01], [-1.49, 3.23, 18.79], [-0.0, 1.63, 7.04], [-10.62, 0.0, 7.69], [-9.1, 3.25, 8.63], [-10.62, -1.63, 9.5], [-9.1, 3.25, 10.39], [-10.62, 3.26, 11.31], [-9.1, -1.63, 12.02], [-10.62, 0.0, 13.8], [-12.13, -1.63, 14.51], [-10.62, -1.62, 15.43], [-12.13, 3.26, 16.31], [-10.62, -1.6, 17.19], [-9.12, -1.61, 18.04], [-10.64, 3.25, 18.75], [-0.0, 4.88, 7.04], [-10.62, 3.25, 7.69], [-9.1, 0.0, 8.63], [-10.62, 1.63, 9.5], [-9.1, 0.0, 10.39], [-10.62, 0.0, 11.31], [-9.1, 1.63, 12.02], [-10.62, 3.25, 13.8], [-12.13, 1.63, 14.51], [-10.61, 1.62, 15.43], [-12.13, -0.0, 16.31], [-10.61, 1.6, 17.18], [-9.12, 1.61, 18.15], [-10.68, 0.04, 18.92], [-10.11, 3.42, 31.4], [-8.51, 2.14, 31.08], [-10.99, 1.47, 30.77], [-9.29, 0.22, 30.89], [-9.35, 1.4, 29.4], [-10.11, 3.41, 29.22], [-10.15, -0.51, 28.85], [-10.91, 1.48, 28.67], [-10.95, 2.72, 27.41], [-9.28, 1.45, 27.26], [-11.75, 0.79, 26.84], [-10.08, -0.48, 26.68], [-10.13, 0.78, 25.42], [-10.89, 2.76, 25.26], [-8.5, 2.11, 24.8], [-11.68, 0.84, 24.64], [-11.72, 2.09, 23.35], [-10.07, 0.81, 23.19], [-10.08, 3.39, 22.81], [-8.43, 2.12, 22.61], [-10.89, 0.14, 21.24], [-11.69, 2.13, 21.18], [-9.25, 1.49, 20.69], [-10.06, 3.46, 20.77], [-7.68, 0.16, 31.4], [-6.08, -1.11, 31.08], [-8.56, -1.79, 30.77], [-6.87, 3.47, 30.89], [-6.92, -1.86, 29.4], [-7.69, 0.16, 29.22], [-7.72, 2.74, 28.85], [-8.48, -1.78, 28.67], [-8.52, -0.53, 27.41], [-6.86, -1.8, 27.26], [-9.32, -2.46, 26.84], [-7.66, 2.78, 26.68], [-7.7, 4.03, 25.42], [-8.46, -0.49, 25.26], [-6.08, -1.15, 24.84], [-9.26, -2.41, 24.66], [-9.31, -1.18, 23.35], [-7.64, 4.05, 23.23], [-7.66, 0.12, 22.9], [-6.02, -1.12, 22.7], [-8.42, 3.38, 21.26], [-9.23, -1.16, 21.16], [-6.75, -1.8, 20.88], [-7.66, 0.15, 20.89], [-5.25, 3.42, 31.4], [-3.66, 2.14, 31.08], [-6.14, 1.47, 30.77], [-4.44, 0.22, 30.89], [-4.5, 1.4, 29.4], [-5.26, 3.41, 29.22], [-5.29, -0.51, 28.85], [-6.05, 1.48, 28.67], [-6.1, 2.72, 27.41], [-4.43, 1.45, 27.26], [-6.89, 0.79, 26.84], [-5.23, -0.48, 26.68], [-5.27, 0.78, 25.42], [-6.04, 2.76, 25.26], [-3.64, 2.1, 24.84], [-6.83, 0.84, 24.69], [-6.89, 2.06, 23.4], [-5.21, 0.8, 23.27], [-5.25, 3.39, 22.92], [-3.57, 2.17, 22.74], [-6.02, 0.1, 21.21], [-6.78, 2.05, 21.28], [-4.42, 1.44, 21.09], [-5.25, 3.37, 20.89], [-2.83, 0.16, 31.4], [-1.23, 5.39, 31.08], [-3.71, 4.72, 30.77], [-2.01, 3.47, 30.89], [-2.07, 4.65, 29.4], [-2.83, 0.16, 29.22], [-2.87, 2.74, 28.85], [-3.63, 4.73, 28.67], [-3.67, -0.53, 27.41], [-2.0, 4.71, 27.26], [-4.47, 4.05, 26.84], [-2.8, 2.78, 26.68], [-2.85, 4.03, 25.42], [-3.61, -0.49, 25.26], [-1.21, 5.37, 24.79], [-4.4, 4.09, 24.7], [-4.45, -1.17, 23.45], [-2.78, 4.08, 23.27], [-2.81, 0.15, 22.87], [-1.15, 5.42, 22.62], [-3.64, 3.36, 21.32], [-4.38, -1.18, 21.41], [-2.11, 4.71, 20.89], [-2.88, 0.18, 20.7], [-0.4, 3.42, 31.4], [-10.94, -1.11, 31.08], [-1.28, 1.47, 30.77], [-11.72, -3.04, 30.89], [-11.78, -1.86, 29.4], [-0.41, 3.41, 29.22], [-0.44, 5.99, 28.85], [-1.2, 1.48, 28.67], [-1.24, 2.72, 27.41], [-11.71, -1.8, 27.26], [-2.04, 0.79, 26.84], [-0.38, 6.03, 26.68], [-0.42, 0.78, 25.42], [-1.18, 2.76, 25.26], [-10.92, -1.14, 24.78], [-1.97, 0.84, 24.68], [-1.99, 2.1, 23.41], [-0.35, 0.82, 23.21], [-0.38, 3.41, 22.78], [-10.86, -1.11, 22.57], [-1.25, 0.12, 21.25], [-1.98, 2.11, 21.3], [-11.8, -1.77, 20.72], [-0.38, 3.48, 20.66]], "largest_force_eV_per_A": 0.039}, "run_times": ["structure search with the learned potential PET-MAD and D3 (232 atoms): 209 s on 16 vCPUs (AMD EPYC).", "r²SCAN+rVV10 relaxation of a slab in our DFT code, 3 runs (112 to 232 atoms): 120 to 999 s each on 16 vCPUs (Intel Xeon).", "r²SCAN+rVV10 single point of a slab in our DFT code (232 atoms): 594 s on 60 vCPUs (Intel Xeon).", "r²SCAN+rVV10 single point of a slab in our DFT code, 2 runs (112 to 120 atoms): 252 to 408 s each on 16 vCPUs (Intel Xeon)."]}